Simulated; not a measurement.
{"layers_of": "Me-amd", "formula": "C4H9N2", "series": "Only the coverage changes.", "abbreviations": {"Me-amd": "N,N'-dimethylacetamidinate, C4H9N2"}, "face": "CsCl-type RuSi(110)", "about": "Part of a network of reactions for the thermal atomic layer deposition of RuSi on itself. The slab was cut from the crystal at rev-vdW-DF2's lattice (a = 2.931 Å), and is 6.3 Å thick, with its lowest 50% of atoms held and Ru and Si outermost. In rev-vdW-DF2 it had the lowest surface energy of 8 endings of 5 low-index faces that aren't polar, each in its smallest cell, at chemical potentials midway between those of the film's equilibria with its two neighbouring solids. In rev-vdW-DF2's tests of this slab with Cl, CO and an adatom, a finer k-mesh than the energies' moved an energy of adsorption by up to 0.03 eV (1.5%), a wider cell (where the site was the same) by 0.02 eV (1.1%), and more held layers by 0.04 eV (2.2%), where the percentages are of those energies' mean size. The film is taken to be this form of the crystal, though it may grow in another, or be amorphous.", "method": "Plane-wave PAW DFT in our DFT code. rev-vdW-DF2 made the structures and vibrations, from starts that learned potentials proposed, and r²SCAN+rVV10, optB88-vdW and RPBE are single points on those structures. optB88-vdW is close kin to rev-vdW-DF2, so their agreement shows little. RPBE has no dispersion, so it binds large fragments too weakly, to the slab and to each other. A star marks what is adsorbed. Energies are electronic, with no zero-point energy unless they say so. PET-MAD ran with D3 dispersion. The slab is Ru56Si56, with its lowest 56 atoms held, in a cell of 1.70 nm² by 25 Å, with a dipole correction. Its k-mesh is 2×2 shifted for structures and 3×3 for energies, which are extrapolated from a Gaussian smearing of 0.2 eV. Each energy had a search for lower electronic states. rev-vdW-DF2's also tested for a magnet, and the other methods have spin only where it found one. Each layer is the lowest that was found with every copy whole and touching the slab, and with no atom of the slab over about 1.8 Å from its site. It has to repeat with the cell, so an order that doesn't fit is missed. Copies may not come within bonding distance, of about 1.25 single bonds, except by metal, Si or B atoms, or as bare P. Nothing here tests a layer against breaking up, or against a compound of the film. The cell holds only a few copies, and some counts can't pack evenly in it. So where the binding jumps, and by how much, depends on the cell as well as on the ligand. ", "known_errors": ["Against 9 binding energies of H, O and small molecules on Ru, Rh and Ir, derived from measurements, the mean absolute error was 0.33 eV (29% of the mean size) in rev-vdW-DF2, 0.49 (43%) in r²SCAN+rVV10, 0.33 (29%) in optB88-vdW and 0.29 (25%) in RPBE. In rev-vdW-DF2, all of them were too strong. RPBE's error is mostly that of NH₃ and two alkanes, which it binds too weakly or not at all. In rev-vdW-DF2, 7 differences between them of over 0.2 eV (0.61 on average) were 25% off, and 100% had the right sign. So rev-vdW-DF2 missed our pass mark (0.2 eV and 25%, with differences under 50% off and 85% right in sign). Trends between faces are barely tested. No measured case had a halogen, a precursor or a large ligand, or was on Mo or a compound.", "Against the 7 densest layers seen in vacuum on Ru and Rh, the mean absolute error was 0.10 of a layer (17% of the mean size) in rev-vdW-DF2, 0.14 (23%) in r²SCAN+rVV10, 0.10 (17%) in optB88-vdW and 0.08 (14%) in RPBE. Ours end where one more molecule binds by under 30 kT, partly at assumed temperatures, and Cl's and Br's were 56% and 31% too dense in rev-vdW-DF2, though slow sticking may limit the measured ones. Against 2 measured falls of binding with coverage on Ru, the mean absolute error was 0.18 eV (41% of the mean size) in rev-vdW-DF2, 0.15 (34%) in r²SCAN+rVV10, 0.18 (40%) in optB88-vdW and 0.07 (16%) in RPBE. So rev-vdW-DF2 met our pass mark (20% in the layers, and 0.2 eV and 50% in the falls). No measured case was of a large ligand, or on Mo or a compound.", "For 42 random fragments and faces, a search twice as long from another seed differed by 0.010 eV a copy on average over 216 counts (4% of their mean change with coverage), and 0.24 at worst, where no atom of the slab had moved by over 0.8 Å. Where one had, it was 0.037 eV a copy on average over 69 counts (11% of their mean change with coverage), and 0.23 at worst.", "In 54 random cases with no spin in the narrower cells, VASP's r²SCAN+rVV10 gave the changes in a copy's mean energy with coverage within 0.011 eV of this program's on average (2.4% of their mean size), and 0.05 eV at worst."], "search": "At each count the learned potential PET-MAD began 48 to 96 relaxations, of ordered and random arrangements and of changes to the lowest. Another learned potential also ranked the lowest, with short anneals. DFT relaxed up to 5 of each count, and a lower one may exist.", "reaction": "4 CH4(g) + 2 NH3(g) → Me-amd* + 6.5 H2(g)", "how_to_read": "A further copy's energy is the mean for those added since the row before. Structures have z from the clean slab's highest atom, and leave out H. Distances between copies leave out H.", "clean_face_in_rev-vdW-DF2": {"sides_Å": [[14.36, 0.0], [-4.79, 11.84]], "repeats_of_its_smallest_cell": 14, "work_function_eV": 5.13, "highest_atoms_Å": "Si 8.38 8.46 -2.10; Si 10.77 5.08 -2.10; Si 13.16 1.69 -2.10; Si 5.98 6.77 -2.10; Si 8.38 3.39 -2.10; Si 10.77 0.00 -2.10; Si 1.20 8.46 -2.10; Si 3.59 5.08 -2.10; Si 5.98 1.69 -2.10; Si 3.59 10.15 -2.10; Si -1.20 6.77 -2.10; Si 1.20 3.39 -2.10; Si 3.59 0.00 -2.10; Si -3.59 10.15 -2.10; Ru 5.98 9.30 -2.20; Ru 8.37 5.92 -2.20; Ru 10.77 2.54 -2.20; Ru 3.59 7.61 -2.20; Ru 5.98 4.23 -2.20; Ru 8.38 0.85 -2.20; Ru -1.20 9.31 -2.20; Ru 1.20 5.92 -2.20; Ru 3.59 2.54 -2.20; Ru 1.20 11.00 -2.20; Ru 10.77 7.61 -2.20; Ru -1.20 4.23 -2.20; Ru 1.19 0.84 -2.20; Ru 8.37 11.00 -2.20; Si 7.18 10.15 0.00; Si 9.57 6.77 0.00; Si 11.97 3.39 0.00; Si 4.79 8.46 0.00; Si 7.18 5.08 0.00; Si 9.57 1.69 0.00; Si 0.00 10.15 0.00; Si 2.39 6.77 0.00; Si 4.79 3.38 0.00; Si 7.18 0.00 0.00; Si -2.39 8.46 0.00; Si 0.00 5.08 0.00; Si 2.39 1.69 0.00; Si 0.00 0.00 0.00; Ru 7.18 7.62 -0.16; Ru 9.57 4.23 -0.16; Ru 11.97 0.85 -0.16; Ru 4.79 5.92 -0.16; Ru 7.18 2.54 -0.16; Ru 4.79 11.00 -0.16; Ru 0.00 7.62 -0.16; Ru 2.40 4.23 -0.17; Ru 4.79 0.85 -0.16; Ru 2.40 9.31 -0.16; Ru -2.39 5.92 -0.16; Ru 0.00 2.54 -0.17; Ru -2.39 11.00 -0.16; Ru 9.57 9.31 -0.16"}, "layers": [{"copies": 1, "per_nm²": 0.6, "each_further_copy_eV": {"rev-vdW-DF2": 3.06, "r²SCAN+rVV10": 3.61, "optB88-vdW": 2.87, "RPBE": 5.04, "range": "2.17 eV, 60% of their mean size (0.74 eV without RPBE)", "signs": "agree"}, "in_rev-vdW-DF2": {"copies_by_their_bonds": {"N to 1 Ru; N to 1 Si": 1}, "bonds_to_the_slab_Å": {"N–Ru": "2.16", "N–Si": "1.82"}, "mean_bader_charge_e": -0.62, "work_function_eV": 4.21, "largest_move_of_a_slab_atom_Å": 0.47, "structure_Å": "C 2.43 10.74 3.08; N 2.43 11.97 2.29; C 2.50 13.18 2.88; C 2.73 13.24 4.38; N 2.40 14.28 2.16; C 2.44 15.57 2.86"}}, {"copies": 2, "per_nm²": 1.2, "each_further_copy_eV": {"rev-vdW-DF2": 3.11, "r²SCAN+rVV10": 3.61, "optB88-vdW": 3.09, "RPBE": 5.44, "range": "2.35 eV, 62% of their mean size (0.52 eV without RPBE)", "signs": "agree"}, "mean_of_all_copies_eV": {"rev-vdW-DF2": 3.09, "r²SCAN+rVV10": 3.61, "optB88-vdW": 2.98, "RPBE": 5.24}, "in_rev-vdW-DF2": {"copies_by_their_bonds": {"N to 1 Ru (×2)": 2}, "bonds_to_the_slab_Å": {"N–Ru": "2.11"}, "to_the_nearest_other_copy_Å": "4.00", "mean_bader_charge_e": -0.37, "work_function_eV": 3.81, "largest_move_of_a_slab_atom_Å": 0.15, "structure_Å": "C 5.65 11.39 2.87; N 4.61 10.74 2.07; C 3.71 9.99 2.71; C 3.87 9.76 4.20; N 2.68 9.41 2.07; C 1.70 8.69 2.89; C 10.39 9.75 2.88; N 9.36 9.09 2.08; C 8.46 8.33 2.71; C 8.62 8.10 4.20; N 7.44 7.75 2.07; C 6.46 7.01 2.87"}}, {"copies": 3, "per_nm²": 1.8, "each_further_copy_eV": {"rev-vdW-DF2": 3.18, "r²SCAN+rVV10": 3.72, "optB88-vdW": 3.02, "RPBE": 5.44, "range": "2.42 eV, 63% of their mean size (0.70 eV without RPBE)", "signs": "agree"}, "mean_of_all_copies_eV": {"rev-vdW-DF2": 3.12, "r²SCAN+rVV10": 3.64, "optB88-vdW": 2.99, "RPBE": 5.31}, "in_rev-vdW-DF2": {"copies_by_their_bonds": {"N to 1 Ru (×2)": 3}, "bonds_to_the_slab_Å": {"N–Ru": "2.12"}, "to_the_nearest_other_copy_Å": "3.99 to 4.04", "mean_bader_charge_e": -0.41, "work_function_eV": 3.41, "largest_move_of_a_slab_atom_Å": 0.15, "structure_Å": "C 3.26 9.70 2.87; N 2.22 9.06 2.07; C 1.32 8.29 2.72; C 1.50 8.04 4.20; N 0.29 7.72 2.08; C -0.68 6.99 2.90; C 7.99 8.06 2.90; N 6.97 7.39 2.08; C 6.09 6.61 2.72; C 6.26 6.37 4.21; N 5.07 6.02 2.08; C 4.11 5.25 2.87; C 7.98 3.02 2.89; N 6.97 2.33 2.08; C 6.10 1.53 2.71; C 6.30 1.28 4.20; N 5.09 0.92 2.08; C 4.15 0.14 2.88"}}, {"copies": 4, "per_nm²": 2.4, "each_further_copy_eV": {"rev-vdW-DF2": 3.39, "r²SCAN+rVV10": 3.98, "optB88-vdW": 3.1, "RPBE": 5.63, "range": "2.53 eV, 63% of their mean size (0.88 eV without RPBE)", "signs": "agree"}, "mean_of_all_copies_eV": {"rev-vdW-DF2": 3.18, "r²SCAN+rVV10": 3.73, "optB88-vdW": 3.02, "RPBE": 5.39}, "in_rev-vdW-DF2": {"copies_by_their_bonds": {"N to 1 Ru (×2)": 3, "N to 1 Ru; N to 1 Si": 1}, "bonds_to_the_slab_Å": {"N–Ru": "2.12 to 2.17", "N–Si": "1.84"}, "to_the_nearest_other_copy_Å": "3.44 to 3.92", "mean_bader_charge_e": -0.51, "work_function_eV": 3.0, "largest_move_of_a_slab_atom_Å": 0.52, "structure_Å": "C 8.70 -1.21 2.89; N 9.73 -0.56 2.08; C 10.59 0.26 2.70; C 10.36 0.58 4.17; N 11.62 0.83 2.07; C 12.57 1.61 2.86; C 1.59 3.78 2.89; N 2.61 4.44 2.09; C 3.50 5.21 2.72; C 3.32 5.48 4.20; N 4.53 5.79 2.08; C 5.49 6.54 2.88; C 12.95 8.02 3.17; N 11.83 8.45 2.35; C 10.65 8.82 2.92; C 10.50 8.66 4.41; N 9.67 9.30 2.18; C 8.46 9.74 2.87; C 6.33 2.15 2.88; N 7.37 2.79 2.09; C 8.25 3.58 2.72; C 8.05 3.88 4.19; N 9.29 4.14 2.08; C 10.21 4.95 2.87"}}, {"copies": 5, "per_nm²": 2.9, "each_further_copy_eV": {"rev-vdW-DF2": 3.45, "r²SCAN+rVV10": 4.02, "optB88-vdW": 3.15, "RPBE": 6.23, "range": "3.08 eV, 73% of their mean size (0.87 eV without RPBE)", "signs": "agree"}, "mean_of_all_copies_eV": {"rev-vdW-DF2": 3.24, "r²SCAN+rVV10": 3.79, "optB88-vdW": 3.05, "RPBE": 5.56}, "in_rev-vdW-DF2": {"copies_by_their_bonds": {"N to 1 Ru (×2)": 3, "N to 1 Ru; N to 1 Si": 2}, "bonds_to_the_slab_Å": {"N–Ru": "2.12 to 2.19", "N–Si": "1.85 to 1.86"}, "to_the_nearest_other_copy_Å": "3.11 to 3.93", "mean_bader_charge_e": -0.56, "work_function_eV": 2.73, "largest_move_of_a_slab_atom_Å": 0.55, "structure_Å": "C 8.85 -1.21 2.91; N 9.85 -0.54 2.09; C 10.69 0.30 2.70; C 10.48 0.59 4.18; N 11.70 0.89 2.06; C 12.61 1.72 2.83; C 1.46 4.02 2.89; N 2.55 4.56 2.10; C 3.46 5.32 2.72; C 3.26 5.65 4.19; N 4.53 5.83 2.08; C 5.52 6.54 2.88; C 12.68 7.53 3.16; N 11.66 8.19 2.35; C 10.50 8.60 2.90; C 10.26 8.33 4.37; N 9.58 9.20 2.17; C 8.38 9.68 2.86; C 0.88 9.70 3.23; N -0.15 10.26 2.38; C -1.19 10.93 2.92; C -1.11 11.33 4.38; N -2.24 11.26 2.19; C -3.33 11.93 2.89; C 6.30 2.09 2.87; N 7.35 2.73 2.08; C 8.23 3.51 2.71; C 8.03 3.80 4.19; N 9.27 4.07 2.08; C 10.20 4.87 2.87"}}, {"copies": 6, "per_nm²": 3.5, "each_further_copy_eV": {"rev-vdW-DF2": 4.01, "r²SCAN+rVV10": 4.63, "optB88-vdW": 3.43, "RPBE": 7.27, "range": "3.84 eV, 79% of their mean size (1.20 eV without RPBE)", "signs": "agree"}, "mean_of_all_copies_eV": {"rev-vdW-DF2": 3.37, "r²SCAN+rVV10": 3.93, "optB88-vdW": 3.11, "RPBE": 5.84}, "in_rev-vdW-DF2": {"copies_by_their_bonds": {"N to 1 Ru; N to 1 Si": 6}, "bonds_to_the_slab_Å": {"N–Ru": "2.17 to 2.22", "N–Si": "1.86 to 1.87"}, "to_the_nearest_other_copy_Å": "3.12 to 3.13", "mean_bader_charge_e": -0.73, "work_function_eV": 2.35, "largest_move_of_a_slab_atom_Å": 0.51, "structure_Å": "C 1.68 2.62 3.17; N 2.12 1.51 2.35; C 2.39 0.32 2.92; C 2.53 0.25 4.43; N 2.53 -0.75 2.16; C 2.81 -2.02 2.81; C 8.86 2.62 3.17; N 9.30 1.51 2.35; C 9.57 0.32 2.92; C 9.71 0.25 4.43; N 9.71 -0.75 2.16; C 9.99 -2.02 2.81; C 2.35 5.77 3.10; N 2.30 6.98 2.30; C 2.07 8.18 2.87; C 1.75 8.23 4.35; N 2.11 9.28 2.15; C 1.85 10.54 2.85; C 9.53 5.77 3.10; N 9.48 6.98 2.30; C 9.25 8.18 2.87; C 8.93 8.23 4.35; N 9.29 9.28 2.15; C 9.03 10.54 2.85; C 5.83 6.77 2.87; N 5.34 5.60 2.18; C 5.30 4.48 2.88; C 5.63 4.47 4.36; N 4.98 3.32 2.28; C 5.14 2.06 2.99; C -1.34 6.77 2.87; N -1.84 5.60 2.18; C -1.88 4.48 2.88; C -1.55 4.47 4.36; N -2.20 3.32 2.28; C -2.03 2.06 2.99"}}, {"copies": 7, "per_nm²": 4.1, "each_further_copy_eV": {"rev-vdW-DF2": 7.19, "r²SCAN+rVV10": 7.51, "optB88-vdW": 7.18, "RPBE": 11.76, "range": "4.58 eV, 54% of their mean size (0.33 eV without RPBE)", "signs": "agree"}, "mean_of_all_copies_eV": {"rev-vdW-DF2": 3.91, "r²SCAN+rVV10": 4.44, "optB88-vdW": 3.69, "RPBE": 6.69}, "in_rev-vdW-DF2": {"copies_by_their_bonds": {"N to 1 Ru; N to 1 Si": 6, "N to 1 Ru (×2)": 1}, "bonds_to_the_slab_Å": {"N–Ru": "2.13 to 2.25", "N–Si": "1.86 to 1.89"}, "to_the_nearest_other_copy_Å": "2.70 to 2.87", "mean_bader_charge_e": -0.7, "work_function_eV": 2.25, "largest_move_of_a_slab_atom_Å": 0.57, "structure_Å": "C 4.17 5.86 3.22; N 5.13 6.36 2.25; C 6.15 7.03 2.80; C 6.25 7.07 4.33; N 7.07 7.65 2.08; C 8.09 8.37 2.82; C 12.42 4.38 3.03; N 12.33 3.18 2.24; C 12.52 1.98 2.83; C 12.78 1.99 4.32; N 12.45 0.88 2.10; C 12.69 -0.41 2.69; C 6.07 3.63 2.74; N 4.81 3.27 2.12; C 3.65 3.20 2.80; C 3.64 2.78 4.25; N 2.52 3.50 2.16; C 1.31 3.39 2.96; C -3.31 12.18 2.66; N -3.01 10.90 2.07; C -3.12 9.79 2.78; C -3.49 9.75 4.25; N -2.87 8.60 2.18; C -2.96 7.38 2.93; C 8.97 5.29 2.90; N 9.34 4.09 2.18; C 9.43 3.00 2.93; C 9.29 3.11 4.44; N 9.61 1.79 2.36; C 9.81 0.63 3.19; C -0.44 11.07 3.29; N -0.20 9.94 2.42; C 0.00 8.73 2.96; C 0.01 8.57 4.47; N 0.16 7.66 2.20; C 0.49 6.44 2.90; C 1.94 12.83 3.22; N 2.32 11.74 2.38; C 2.64 10.55 2.91; C 2.97 10.39 4.38; N 2.71 9.51 2.11; C 3.16 8.32 2.75"}}, {"copies": 8, "per_nm²": 4.7, "each_further_copy_eV": {"rev-vdW-DF2": 10.0, "r²SCAN+rVV10": 10.46, "optB88-vdW": 9.81, "RPBE": 14.61, "range": "4.80 eV, 43% of their mean size (0.65 eV without RPBE)", "signs": "agree"}, "mean_of_all_copies_eV": {"rev-vdW-DF2": 4.67, "r²SCAN+rVV10": 5.19, "optB88-vdW": 4.46, "RPBE": 7.68}, "in_rev-vdW-DF2": {"copies_by_their_bonds": {"N to 1 Ru; N to 1 Si": 3, "N to 1 Si (×2)": 2, "N to 1 Ru (×2)": 2, "H to 1 Ru; N to 1 Ru; N to 1 Si": 1}, "bonds_to_the_slab_Å": {"H–Ru": "1.96", "N–Ru": "2.13 to 2.29", "N–Si": "1.86 to 1.95"}, "to_the_nearest_other_copy_Å": "2.61 to 2.87", "mean_bader_charge_e": -0.72, "work_function_eV": 2.21, "largest_move_of_a_slab_atom_Å": 0.69, "structure_Å": "C 9.01 9.44 2.98; N 8.04 10.25 2.30; C 7.47 11.25 2.98; C 7.63 11.28 4.49; N 6.87 12.20 2.30; C 6.02 13.04 3.11; C 1.69 9.37 2.36; N 0.71 10.31 1.96; C 0.29 11.25 2.80; C 0.55 11.16 4.29; N -0.30 12.31 2.28; C -1.07 13.07 3.25; C 10.46 6.95 3.47; N 9.43 6.57 2.53; C 8.29 6.12 3.06; C 8.10 6.22 4.56; N 7.36 5.63 2.26; C 6.03 5.38 2.67; C 10.82 4.08 2.58; N 9.55 3.78 2.02; C 8.57 3.30 2.75; C 8.67 3.15 4.26; N 7.45 2.88 2.16; C 6.43 2.42 3.07; C 3.29 7.07 3.33; N 2.26 6.55 2.46; C 1.16 6.10 3.06; C 1.05 6.28 4.56; N 0.20 5.56 2.33; C -1.10 5.30 2.85; C -3.71 11.98 2.59; N -2.84 10.96 2.11; C -2.42 10.03 2.94; C -2.55 10.06 4.45; N -1.85 8.94 2.41; C -0.97 8.19 3.27; C 3.60 4.09 2.61; N 2.35 3.75 2.03; C 1.36 3.26 2.76; C 1.45 3.14 4.27; N 0.25 2.82 2.17; C -0.75 2.32 3.06; C 6.21 8.26 3.20; N 5.34 9.02 2.34; C 4.69 10.04 2.90; C 4.45 10.04 4.41; N 4.25 10.99 2.11; C 3.35 11.95 2.67"}}], "denser_layers": "The search stopped once further copies bound over 3.5 eV more weakly than a lone one on PET-MAD. Beyond 6 in the cell further copies bind over 3.5 eV more weakly than a lone one in rev-vdW-DF2, so those rows are forced packings. A real layer may saturate well before that.", "whether_the_methods_agree_on_further_copies": {"margin_eV": 0.05, "on_each_member's_sign": {"agree": 8, "disagree": 0}, "on_each_pair's_order": {"agree": 24, "disagree": 1, "too_close_to_tell": 3}}, "run_times": ["a search for a fragment's layers with the learned potential PET-MAD (232 atoms): 6,444 s on 16 vCPUs (AMD EPYC).", "anneals by molecular dynamics, and relaxations with a learned potential, and not DFT, 8 runs (127 to 232 atoms): 111 to 146 s each on one shared H100.", "relaxations with a learned potential, and not DFT, 8 runs (127 to 232 atoms): 1 to 5 s each on one shared H100.", "rev-vdW-DF2 relaxation of a slab in our DFT code, 34 runs (112 to 232 atoms): 51 to 766 s each on 16 vCPUs (AMD EPYC).", "rev-vdW-DF2 single point on a slab in our DFT code, with a search for lower electronic states, 7 runs (112 to 187 atoms): 32 to 909 s each on 16 vCPUs (AMD EPYC).", "r²SCAN+rVV10 single point on a slab in our DFT code, with a search for lower electronic states, 6 runs (112 to 187 atoms): 232 to 368 s each on 16 vCPUs (AMD EPYC).", "optB88-vdW single point on a slab in our DFT code, with a search for lower electronic states, 6 runs (112 to 187 atoms): 64 to 133 s each on 16 vCPUs (AMD EPYC).", "RPBE single point on a slab in our DFT code, with a search for lower electronic states, 6 runs (112 to 187 atoms): 51 to 126 s each on 16 vCPUs (AMD EPYC).", "rev-vdW-DF2 single point on a slab in our DFT code, with a search for lower electronic states, 3 runs (202 to 232 atoms): 227 to 443 s each on 32 vCPUs (AMD EPYC, Intel Xeon).", "r²SCAN+rVV10 single point on a slab in our DFT code, with a search for lower electronic states, 3 runs (202 to 232 atoms): 161 to 405 s each on 32 vCPUs (AMD EPYC, Intel Xeon).", "optB88-vdW single point on a slab in our DFT code, with a search for lower electronic states, 3 runs (202 to 232 atoms): 48 to 70 s each on 32 vCPUs (AMD EPYC).", "RPBE single point on a slab in our DFT code, with a search for lower electronic states, 3 runs (202 to 232 atoms): 39 to 62 s each on 32 vCPUs (AMD EPYC, Intel Xeon)."]}